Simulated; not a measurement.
{"formula": "HfVCr4", "space_group": "F-43m", "property": "relaxed structure and formation energy", "method": {"name": "r²SCAN", "program": "dft", "known_error": "On alloys and other crystals with few anions or none in our tests, it missed measured formation enthalpies by 0.05 eV per atom and volumes by 1.5% on average. Its competing phases and elements may have used any of our builds. Put on one zero, their energies agreed within 0.13 meV per atom in nine of ten, but about one magnetic run in fifty ended in another state."}, "notes": ["A learned potential took the relaxation's first steps, and DFT finished it. No distortion of lower symmetry was looked for, except any that an order of spins or orbitals brings, so the crystal may be unstable against one.", "The values with spin–orbit coupling rest on a further run, with no atom moved. All the others leave it out.", "The hull is built from a list of measured and predicted phases of these elements, in the same method. Most of those were relaxed by a learned potential and then loosely by DFT, which in a few left the potential's cell as it was.", "In our tests the cohesive energies of 22 transition metals missed by 0.4 eV per atom on average, and a compound carries its elements' errors in proportion.", "The states at the Fermi level are averaged over about 0.1 eV.", "Our list of phases has no other structure of this formula, so none was compared.", "r²SCAN puts the magnetic metals Cr, Fe and Co too low in energy beside many of their compounds, so one that has been made can seem unstable, most of all where that element is among its competing phases. In our tests, the formation energies of CoSb, Co₂P, Zr₂Co, HfCo₂, FeGe, FeSi and Cr₃Si lay about 0.1 to 0.2 eV per atom above measured ones, but those of Pt's alloys with Cr or Fe (CrPt₃, FePt, FePt₃ and Fe₃Pt) lay about as far below."], "values": {"formation_energy_eV_per_atom": 0.171, "energy_above_hull_meV_per_atom": 171, "cohesive_energy_eV_per_atom": 3.99, "band_gap_eV": 0.0, "states_at_fermi_level_per_eV_per_atom": 0.57, "unenhanced_sommerfeld_coefficient_mJ_per_K2_per_mol_of_atoms": 1.35, "density_g_per_cm3": 8.97, "volume_Å3_per_atom": 13.5, "magnetic_order": "none", "formation_energy_with_spin_orbit_eV_per_atom": 0.167, "band_gap_with_spin_orbit_eV": 0.0, "states_at_fermi_level_with_spin_orbit_per_eV_per_atom": 0.58, "dimensions_of_bonding": 3, "is_polar": false, "nearest_neighbours_Å": {"Cr–Cr": 2.42, "Hf–Cr": 2.85, "V–Cr": 2.85}, "neighbours": {"Hf": "12 Cr at 2.85 Å and 4 V at 2.97 Å", "V": "12 Cr at 2.85 Å and 4 Hf at 2.97 Å", "Cr": "6 Cr (3 at 2.42 and 3 at 2.44 Å), 3 V at 2.85 Å and 3 Hf at 2.85 Å [icosahedron]"}, "lowest_mixture_of_other_formulas": [{"formula": "Cr", "share_of_atoms": 0.667}, {"formula": "Hf", "share_of_atoms": 0.167}, {"formula": "V", "share_of_atoms": 0.167}], "energy_above_that_mixture_meV_per_atom": 171}, "structure": {"cell": {"a": 6.868}, "sites": [["Hf", "4a", 0, 0, 0], ["V", "4c", 0.25, 0.25, 0.25], ["Cr", "16e", 0.6246, 0.6246, 0.6246]], "relaxed_in": "r²SCAN", "before_relaxation": {"source": "a calculated one from the Alexandria database", "space_group": "F-43m", "cell": {"a": 6.91}, "sites": [["Hf", "4a", 0, 0, 0], ["V", "4c", 0.25, 0.25, 0.25], ["Cr", "16e", 0.6246, 0.6246, 0.6246]]}}, "notes_on_the_results": {"notes": ["The formation energy is relative to hcp Hf, bcc V and antiferromagnetic bcc Cr.", "No lower state came from starting with parallel or opposed spins."]}, "run_times": {"relaxation_and_ground_state": ["The learned potential PET-OMat, first guess at the structure, which DFT may not use (6 atoms): 12 s on 4 vCPUs (AMD EPYC).", "r²SCAN single point, 15 runs: from 5 s (6 atoms, 10×10×10 k-mesh) to 2.4 min (12 atoms, 256 k-points, spin-polarised, light settings) on 4 vCPUs, summing to 13 min.", "r²SCAN relaxation, 3 runs (6 atoms): from 17 s (8×8×8 k-mesh, 4 steps) to 27 s (432 k-points, spin-polarised, 6 steps) on 4 vCPUs (Intel Xeon), summing to 71 s.", "r²SCAN relaxation, 2 runs (12 atoms, 216 k-points, spin-polarised): 1.7 min (9 steps) and 2.4 min (14 steps) on 16 vCPUs (Intel Xeon).", "r²SCAN single point, 3 runs (spin-polarised, light settings): from 57 s (6 atoms, 7×7×7 k-mesh) to 3.1 min (12 atoms, 216 k-points) on 4 vCPUs (Intel Xeon), summing to 5.1 min.", "r²SCAN single point with band energies (6 atoms, 8×8×8 k-mesh, bands at 108 k-points): 28 s on 4 vCPUs (Intel Xeon).", "r²SCAN single point with density of states (6 atoms, 6×6×6 k-mesh, 12×12×12 k-mesh for the density of states): 11 s on 4 vCPUs (Intel Xeon).", "r²SCAN+SOC single point with density of states (6 atoms, 6×6×6 k-mesh, 12×12×12 k-mesh for the density of states): 11 s on 16 vCPUs (Intel Xeon).", "Together these used 2.5 vCPU-hours."]}}